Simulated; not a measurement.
{"fragment": "AlI2", "formula": "AlI2", "face": "Cu(111)", "about": "Part of a network of reactions for the thermal atomic layer deposition of Cu on itself. The slab was cut from the crystal at rev-vdW-DF2's lattice (a = 3.608 Å), and is 6.2 Å thick, with its lowest 50% of atoms held. In rev-vdW-DF2's tests of this slab with Cl, CO and an adatom, a finer k-mesh than the energies' moved an energy of adsorption by up to 0.02 eV (1.4%), a wider cell (where the site was the same) by 0.03 eV (2.2%), and more held layers by 0.04 eV (3.0%), where the percentages are of those energies' mean size.", "method": "Plane-wave PAW DFT. rev-vdW-DF2 made the structures and vibrations, from starts that learned potentials proposed, and r²SCAN+rVV10, optB88-vdW and RPBE are single points on those structures. optB88-vdW is close kin to rev-vdW-DF2, so their agreement shows little, and RPBE has no dispersion, so it binds large fragments too weakly. A star marks what is adsorbed. Each fragment is alone in its cell on a clean face, where a film that grows is crowded and rough. Energies are electronic, with no zero-point energy unless they say so. The slab is Cu64, with its lowest 32 atoms held, in a cell of 0.90 nm² by 22.5 Å, with a dipole correction. Its k-mesh is 2×2 shifted for structures and 4×4 shifted for energies, which are extrapolated from a Gaussian smearing of 0.2 eV. Each energy had a search for lower electronic states. rev-vdW-DF2's also tested for a magnet, and the other methods have spin only where it found one. Free molecules and solids were relaxed in rev-vdW-DF2 too, in cells and meshes of their own, and each method has one cutoff for them and the slab. Atoms count as bonded within 1.22 times the sum of their covalent radii plus 0.1 Å, and hollows of different stacking aren't told apart. Wavenumbers are with the slab held still, so by the reduced mass the stretch of a bond to one of its atoms is too low, by up to about half where that atom is much the lighter.", "search": "The learned potential PET-MAD relaxed 112 starts, which were made by docking it at random sites. It then tried 64 changes to the lowest. Another learned potential relaxed 144 more starts. DFT relaxed 5 of the proposed structures.", "known_errors": ["Against 9 binding energies of H, O and small molecules on Ru, Rh and Ir, derived from measurements, the mean absolute error was 0.33 eV (29% of the mean size) in rev-vdW-DF2, 0.49 (43%) in r²SCAN+rVV10, 0.33 (29%) in optB88-vdW and 0.29 (25%) in RPBE. In rev-vdW-DF2, all of them were too strong. RPBE's error is mostly that of NH₃ and two alkanes, which it binds too weakly or not at all. In rev-vdW-DF2, 7 differences between them of over 0.2 eV (0.61 on average) were 25% off, and 100% had the right sign. So rev-vdW-DF2 missed our pass mark (0.2 eV and 25%, with differences under 50% off and 85% right in sign). Trends between faces are barely tested. No measured case had a halogen, a precursor or a large ligand, or was on Mo or a compound.", "In all 26 whole reactions that were checked against tabulated enthalpies (of metal halides, carbonyls and RuO₄), all four methods put the way from the gaseous precursor to the film too far uphill, by a mean 1.6 to 1.9 eV a molecule (47% to 57% of the mean size). Their spread doesn't show this error, and how it's shared among the steps is unknown.", "A random 75 early fragments were searched again, about three times as hard and from another seed. In rev-vdW-DF2 that found a state over 0.1 eV lower (3% of a mean formation energy) in 6 of them, by at most 0.8 eV. The larger ones among them had had about 50 to 65 starts on PET-MAD, where later ones have 112."], "first_starts_that_became_something_else_on_PET-MAD": {"AlI* + I*": 35}, "formation_energy_eV": {"reaction": "Al(solid) + 2 HI(g) → AlI2* + H2(g)", "rev-vdW-DF2": -3.33, "r²SCAN+rVV10": -3.71, "optB88-vdW": -3.5, "RPBE": -2.47, "range": "1.24 eV, 38% of their mean size (0.38 eV without RPBE)", "signs": "agree"}, "in_rev-vdW-DF2": {"bonded": "Al to 3 Cu; I to 3 Cu", "bonds_to_the_slab_Å": {"Al1–Cu(s)": [2.44, 2.45, 2.51], "I2–Cu(s)": [2.75, 2.79, 3.02]}, "own_bonds_Å": {"Al1–I2": 2.89, "Al1–I3": 2.5}, "bader_charge_e": 0.45, "bader_charges_e": {"Al1": 1.51, "I2": -0.38, "I3": -0.68}, "work_function_eV": {"clean": 5.02, "with_it": 5.02}, "d_band_centre_of_the_bonded_atoms_when_clean_eV": -2.44, "largest_move_of_a_slab_atom_Å": 0.06, "wavenumbers_cm-1": "15 21 28 42 72 89 110 169 401", "poses_and_their_eV_above_it_on_the_structures_mesh": [["Al to 3 Cu; I to 3 Cu", 0.0], ["Al to 3 Cu; I to 3 Cu (×2)", 0.13]], "structure_Å": "Al1 0.00 0.00 1.96; I2 1.44 2.46 2.45; I3 -0.45 -0.86 4.26; Cu(s) -1.33 -0.64 0.01; Cu(s) 1.25 -0.67 -0.03; Cu(s) -0.08 1.57 0.00; Cu(s) 1.23 3.80 0.05; Cu(s) 2.53 1.56 0.04"}, "run_times": ["a search for a fragment's poses with the learned potential PET-MAD (67 atoms): 388 s on 16 vCPUs (AMD EPYC).", "relaxations with a learned potential, and not DFT (67 atoms): 13 s on one shared H100.", "rev-vdW-DF2 relaxation of a slab, 6 runs (64 to 67 atoms): 33 to 331 s each on 16 vCPUs (AMD EPYC, Intel Xeon).", "rev-vdW-DF2 single point on a slab, with a search for lower electronic states, 3 runs (64 to 67 atoms): 61 to 500 s each on 16 vCPUs (AMD EPYC, Intel Xeon).", "r²SCAN+rVV10 single point on a slab, with a search for lower electronic states, 2 runs (64 to 67 atoms): 156 to 599 s each on 16 vCPUs (AMD EPYC, Intel Xeon).", "optB88-vdW single point on a slab, with a search for lower electronic states, 2 runs (64 to 67 atoms): 51 to 76 s each on 16 vCPUs (AMD EPYC, Intel Xeon).", "RPBE single point on a slab, with a search for lower electronic states, 2 runs (64 to 67 atoms): 42 to 54 s each on 16 vCPUs (AMD EPYC).", "rev-vdW-DF2 force constants of an adsorbate by finite differences in the DFT code (67 atoms): 249 s on 16 vCPUs (AMD EPYC)."]}